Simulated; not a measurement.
{"series": "The ions of ZrF2X, in the gas", "what_changes": "the ligand X", "about": "These values are gathered from the members' own records, and the series may have further members that aren't given here. A pair of members is compared in the methods that have both. The methods disagree on it if two put it in opposite orders, each by more than any stated margin, and it's otherwise too close to tell if one is within that margin. Signs are counted likewise. A percentage is null where the mean size is within the margin. Agreement between methods doesn't show that they're right.", "quantities": [{"quantity": "the vertical ionisation energy, in eV", "methods_and_checks": ["Single points in PySCF, in a triple-zeta basis with diffuse functions (quadruple zeta for CCSD(T)), on ωB97X-D3(BJ) structures, with a shared spin–orbit shift and, unless the value is vertical, zero-point energy. A member may never have been made. The check that follows covers only the members that are marked as within it. On 24 measured vertical ionisation energies of transition metals' compounds (d⁰ and d¹⁰ halides and oxides, metallocenes and two carbonyls), ωB97M-V is off by a mean of 0.22 eV (2.3%), which passes the limit of 5% that was set beforehand, as do its trends."], "members": [{"member": "ZrCpF2 (X = Cp)", "ωB97M-V": 6.84, "PBE0-D3(BJ)": 6.88, "r²SCAN-D4": 6.87, "B2GP-PLYP-D3(BJ)": 6.84, "CCSD(T)": 6.9}, {"member": "ZrHF2 (X = H)", "ωB97M-V": 8.04, "PBE0-D3(BJ)": 8.11, "r²SCAN-D4": 8.06, "B2GP-PLYP-D3(BJ)": 8.09, "CCSD(T)": 8.08}, {"member": "ZrMeF2 (X = Me)", "ωB97M-V": 7.56, "PBE0-D3(BJ)": 7.6, "r²SCAN-D4": 7.55, "B2GP-PLYP-D3(BJ)": 7.6, "CCSD(T)": 7.62}, {"member": "ZrF3 (X = F)", "note": "It's within the check.", "ωB97M-V": 8.15, "PBE0-D3(BJ)": 8.24, "r²SCAN-D4": 8.16, "B2GP-PLYP-D3(BJ)": 8.19, "CCSD(T)": 8.19}, {"member": "ZrF2Cl (X = Cl)", "note": "It's within the check.", "ωB97M-V": 8.15, "PBE0-D3(BJ)": 8.19, "r²SCAN-D4": 8.12, "B2GP-PLYP-D3(BJ)": 8.16, "CCSD(T)": 8.17}, {"member": "ZrF2(NH2) (X = NH2, amido)", "ωB97M-V": 7.21, "PBE0-D3(BJ)": 7.27, "r²SCAN-D4": 7.22, "B2GP-PLYP-D3(BJ)": 7.22, "CCSD(T)": 7.24}, {"member": "ZrF2(NMe2) (X = NMe2, dimethylamido)", "ωB97M-V": 6.8, "PBE0-D3(BJ)": 6.83, "r²SCAN-D4": 6.79, "B2GP-PLYP-D3(BJ)": 6.77, "CCSD(T)": 6.81}, {"member": "ZrF2(OH) (X = OH, hydroxo)", "ωB97M-V": 7.56, "PBE0-D3(BJ)": 7.63, "r²SCAN-D4": 7.58, "B2GP-PLYP-D3(BJ)": 7.59, "CCSD(T)": 7.6}], "agreement": {"margin": 0.05, "all methods": {"on_each_member's_sign": {"agree": 8, "disagree": 0}, "on_each_pair's_order": {"agree": 25, "disagree": 0, "too_close_to_tell": 3}}, "PBE0-D3(BJ) against ωB97M-V": {"on_each_member's_sign": {"agree": 8, "disagree": 0}, "on_each_pair's_order": {"agree": 25, "disagree": 0, "too_close_to_tell": 3}, "mean_difference": 0.055, "mean_absolute_difference_as_percent_of_the_mean_size": 0.7, "mean_absolute_difference_in_changes_between_members_as_percent_of_their_mean_size": 3.7}, "r²SCAN-D4 against ωB97M-V": {"on_each_member's_sign": {"agree": 8, "disagree": 0}, "on_each_pair's_order": {"agree": 25, "disagree": 0, "too_close_to_tell": 3}, "mean_difference": 0.005, "mean_absolute_difference_as_percent_of_the_mean_size": 0.2, "mean_absolute_difference_in_changes_between_members_as_percent_of_their_mean_size": 3.6}, "B2GP-PLYP-D3(BJ) against ωB97M-V": {"on_each_member's_sign": {"agree": 8, "disagree": 0}, "on_each_pair's_order": {"agree": 25, "disagree": 0, "too_close_to_tell": 3}, "mean_difference": 0.0187, "mean_absolute_difference_as_percent_of_the_mean_size": 0.3, "mean_absolute_difference_in_changes_between_members_as_percent_of_their_mean_size": 4.7}, "CCSD(T) against ωB97M-V": {"on_each_member's_sign": {"agree": 8, "disagree": 0}, "on_each_pair's_order": {"agree": 25, "disagree": 0, "too_close_to_tell": 3}, "mean_difference": 0.0375, "mean_absolute_difference_as_percent_of_the_mean_size": 0.5, "mean_absolute_difference_in_changes_between_members_as_percent_of_their_mean_size": 3.1}}}, {"quantity": "the adiabatic ionisation energy, in eV", "methods_and_checks": ["Single points in PySCF, in a triple-zeta basis with diffuse functions (quadruple zeta for CCSD(T)), on ωB97X-D3(BJ) structures, with a shared spin–orbit shift and, unless the value is vertical, zero-point energy. A member may never have been made. Each ion has the lowest form that any start reached. Other isomers weren't searched for, and may lie lower. The check that follows covers only the members that are marked as within it. On 23 measured adiabatic ionisation energies of transition metals' compounds (small oxides, carbonyls, Cp compounds and three monofluorides), ωB97M-V is off by a mean of 0.22 eV (2.9%), which passes the limit of 5% that was set beforehand, as do its trends."], "members": [{"member": "ZrCpF2 (X = Cp)", "ωB97M-V": 6.76, "PBE0-D3(BJ)": 6.77, "r²SCAN-D4": 6.79, "B2GP-PLYP-D3(BJ)": 6.78, "CCSD(T)": 6.82}, {"member": "ZrHF2 (X = H)", "ωB97M-V": 7.69, "PBE0-D3(BJ)": 7.71, "r²SCAN-D4": 7.67, "B2GP-PLYP-D3(BJ)": 7.74, "CCSD(T)": 7.72}, {"member": "ZrMeF2 (X = Me)", "ωB97M-V": 7.25, "PBE0-D3(BJ)": 7.25, "r²SCAN-D4": 7.2, "B2GP-PLYP-D3(BJ)": 7.29, "CCSD(T)": 7.31}, {"member": "ZrF3 (X = F)", "ωB97M-V": 7.88, "PBE0-D3(BJ)": 7.91, "r²SCAN-D4": 7.85, "B2GP-PLYP-D3(BJ)": 7.94, "CCSD(T)": 7.93}, {"member": "ZrF2Cl (X = Cl)", "ωB97M-V": 7.91, "PBE0-D3(BJ)": 7.9, "r²SCAN-D4": 7.85, "B2GP-PLYP-D3(BJ)": 7.93, "CCSD(T)": 7.95}, {"member": "ZrF2(NH2) (X = NH2, amido)", "ωB97M-V": 7.04, "PBE0-D3(BJ)": 7.07, "r²SCAN-D4": 7.05, "B2GP-PLYP-D3(BJ)": 7.08, "CCSD(T)": 7.1}, {"member": "ZrF2(NMe2) (X = NMe2, dimethylamido)", "ωB97M-V": 6.66, "PBE0-D3(BJ)": 6.68, "r²SCAN-D4": 6.67, "B2GP-PLYP-D3(BJ)": 6.65, "CCSD(T)": 6.69}, {"member": "ZrF2(OH) (X = OH, hydroxo)", "ωB97M-V": 7.31, "PBE0-D3(BJ)": 7.33, "r²SCAN-D4": 7.29, "B2GP-PLYP-D3(BJ)": 7.35, "CCSD(T)": 7.37}], "agreement": {"margin": 0.05, "all methods": {"on_each_member's_sign": {"agree": 8, "disagree": 0}, "on_each_pair's_order": {"agree": 27, "disagree": 0, "too_close_to_tell": 1}}, "PBE0-D3(BJ) against ωB97M-V": {"on_each_member's_sign": {"agree": 8, "disagree": 0}, "on_each_pair's_order": {"agree": 27, "disagree": 0, "too_close_to_tell": 1}, "mean_difference": 0.015, "mean_absolute_difference_as_percent_of_the_mean_size": 0.2, "mean_absolute_difference_in_changes_between_members_as_percent_of_their_mean_size": 2.8}, "r²SCAN-D4 against ωB97M-V": {"on_each_member's_sign": {"agree": 8, "disagree": 0}, "on_each_pair's_order": {"agree": 27, "disagree": 0, "too_close_to_tell": 1}, "mean_difference": -0.0163, "mean_absolute_difference_as_percent_of_the_mean_size": 0.4, "mean_absolute_difference_in_changes_between_members_as_percent_of_their_mean_size": 6.4}, "B2GP-PLYP-D3(BJ) against ωB97M-V": {"on_each_member's_sign": {"agree": 8, "disagree": 0}, "on_each_pair's_order": {"agree": 27, "disagree": 0, "too_close_to_tell": 1}, "mean_difference": 0.0325, "mean_absolute_difference_as_percent_of_the_mean_size": 0.5, "mean_absolute_difference_in_changes_between_members_as_percent_of_their_mean_size": 4.3}, "CCSD(T) against ωB97M-V": {"on_each_member's_sign": {"agree": 8, "disagree": 0}, "on_each_pair's_order": {"agree": 27, "disagree": 0, "too_close_to_tell": 1}, "mean_difference": 0.0487, "mean_absolute_difference_as_percent_of_the_mean_size": 0.7, "mean_absolute_difference_in_changes_between_members_as_percent_of_their_mean_size": 2.6}}}, {"quantity": "the adiabatic electron affinity, in eV", "methods_and_checks": ["Single points in PySCF, in a triple-zeta basis with diffuse functions (quadruple zeta for CCSD(T)), on ωB97X-D3(BJ) structures, with a shared spin–orbit shift and, unless the value is vertical, zero-point energy. A member may never have been made. Each ion has the lowest form that any start reached. Other isomers weren't searched for, and may lie lower. The check that follows covers only the members that are marked as within it. On 36 measured adiabatic electron affinities of transition metals' compounds (mostly oxides and carbonyls, with only two halides), ωB97M-V is off by a mean of 0.20 eV (9.8%), which passes the limit of 12% that was set beforehand, as do its trends."], "members": [{"member": "ZrCpF2 (X = Cp)", "ωB97M-V": 0.43, "PBE0-D3(BJ)": 0.37, "r²SCAN-D4": 0.37, "B2GP-PLYP-D3(BJ)": 0.49, "CCSD(T)": 0.56}, {"member": "ZrHF2 (X = H)", "ωB97M-V": 0.82, "PBE0-D3(BJ)": 0.8, "r²SCAN-D4": 0.85, "B2GP-PLYP-D3(BJ)": 0.81, "CCSD(T)": 0.93}, {"member": "ZrMeF2 (X = Me)", "ωB97M-V": 0.8, "PBE0-D3(BJ)": 0.69, "r²SCAN-D4": 0.64, "B2GP-PLYP-D3(BJ)": 0.83, "CCSD(T)": 0.95}, {"member": "ZrF3 (X = F)", "ωB97M-V": 1.01, "PBE0-D3(BJ)": 0.9, "r²SCAN-D4": 0.83, "B2GP-PLYP-D3(BJ)": 1.02, "CCSD(T)": 1.12}, {"member": "ZrF2Cl (X = Cl)", "ωB97M-V": 1.15, "PBE0-D3(BJ)": 1.01, "r²SCAN-D4": 0.94, "B2GP-PLYP-D3(BJ)": 1.13, "CCSD(T)": 1.24}, {"member": "ZrF2(NH2) (X = NH2, amido)", "ωB97M-V": 0.61, "PBE0-D3(BJ)": 0.51, "r²SCAN-D4": 0.45, "B2GP-PLYP-D3(BJ)": 0.65, "CCSD(T)": 0.75}, {"member": "ZrF2(NMe2) (X = NMe2, dimethylamido)", "ωB97M-V": 0.57, "PBE0-D3(BJ)": 0.48, "r²SCAN-D4": 0.43, "B2GP-PLYP-D3(BJ)": 0.6, "CCSD(T)": 0.71}, {"member": "ZrF2(OH) (X = OH, hydroxo)", "ωB97M-V": 0.72, "PBE0-D3(BJ)": 0.65, "r²SCAN-D4": 0.6, "B2GP-PLYP-D3(BJ)": 0.75, "CCSD(T)": 0.85}], "agreement": {"margin": 0.05, "all methods": {"on_each_member's_sign": {"agree": 8, "disagree": 0}, "on_each_pair's_order": {"agree": 24, "disagree": 0, "too_close_to_tell": 4}}, "PBE0-D3(BJ) against ωB97M-V": {"on_each_member's_sign": {"agree": 8, "disagree": 0}, "on_each_pair's_order": {"agree": 25, "disagree": 0, "too_close_to_tell": 3}, "mean_difference": -0.0875, "mean_absolute_difference_as_percent_of_the_mean_size": 11.5, "mean_absolute_difference_in_changes_between_members_as_percent_of_their_mean_size": 15.3}, "r²SCAN-D4 against ωB97M-V": {"on_each_member's_sign": {"agree": 8, "disagree": 0}, "on_each_pair's_order": {"agree": 24, "disagree": 0, "too_close_to_tell": 4}, "mean_difference": -0.125, "mean_absolute_difference_as_percent_of_the_mean_size": 17.3, "mean_absolute_difference_in_changes_between_members_as_percent_of_their_mean_size": 30.4}, "B2GP-PLYP-D3(BJ) against ωB97M-V": {"on_each_member's_sign": {"agree": 8, "disagree": 0}, "on_each_pair's_order": {"agree": 26, "disagree": 0, "too_close_to_tell": 2}, "mean_difference": 0.0213, "mean_absolute_difference_as_percent_of_the_mean_size": 3.8, "mean_absolute_difference_in_changes_between_members_as_percent_of_their_mean_size": 10.9}, "CCSD(T) against ωB97M-V": {"on_each_member's_sign": {"agree": 8, "disagree": 0}, "on_each_pair's_order": {"agree": 26, "disagree": 0, "too_close_to_tell": 2}, "mean_difference": 0.125, "mean_absolute_difference_as_percent_of_the_mean_size": 16.4, "mean_absolute_difference_in_changes_between_members_as_percent_of_their_mean_size": 8.3}}}, {"quantity": "the peak of the total cross section for ionisation by electrons, in Å²", "methods_and_checks": ["The binary-encounter-Bethe (BEB) model, on PySCF's Hartree–Fock orbitals with its threshold moved to DFT's ionisation energy, or on G₀W₀'s levels from ωB97X-D3(BJ). Both have core potentials beyond Ne. On 1 measured peak cross section of a transition metal's compound, BEB on Hartree–Fock's levels is off by 0.30 Å² (2.0%), but that is too few to judge."], "members": [{"member": "ZrCpF2 (X = Cp)", "BEB on Hartree–Fock's levels": 15.9, "BEB on G₀W₀'s levels": 18.2}, {"member": "ZrHF2 (X = H)", "BEB on Hartree–Fock's levels": 6.4, "BEB on G₀W₀'s levels": 7.44}, {"member": "ZrMeF2 (X = Me)", "BEB on Hartree–Fock's levels": 8.93, "BEB on G₀W₀'s levels": 10.3}, {"member": "ZrF3 (X = F)", "BEB on Hartree–Fock's levels": 6.55, "BEB on G₀W₀'s levels": 7.85}, {"member": "ZrF2Cl (X = Cl)", "BEB on Hartree–Fock's levels": 8.61, "BEB on G₀W₀'s levels": 9.96}, {"member": "ZrF2(NH2) (X = NH2, amido)", "BEB on Hartree–Fock's levels": 8.39, "BEB on G₀W₀'s levels": 9.83}, {"member": "ZrF2(NMe2) (X = NMe2, dimethylamido)", "BEB on Hartree–Fock's levels": 13.2, "BEB on G₀W₀'s levels": 15.3}, {"member": "ZrF2(OH) (X = OH, hydroxo)", "BEB on Hartree–Fock's levels": 7.54, "BEB on G₀W₀'s levels": 8.96}], "agreement": {"BEB on G₀W₀'s levels against BEB on Hartree–Fock's levels": {"on_each_member's_sign": {"agree": 8, "disagree": 0}, "on_each_pair's_order": {"agree": 28, "disagree": 0}, "mean_difference": 1.54, "mean_absolute_difference_as_percent_of_the_mean_size": 16.3, "mean_absolute_difference_in_changes_between_members_as_percent_of_their_mean_size": 12.6}}}, {"quantity": "the mean static electronic polarisability, in Å³", "methods_and_checks": ["ωB97M-V without its VV10 term, in PySCF, with all electrons in x2c-TZVPPall and diffuse functions. The polarisability is the electronic part alone, from the dipole in small static fields. The check that follows covers only the members that are marked as within it. On 16 measured polarisabilities (of hydrides, halides, three metallocenes and OsO4), ωB97M-V is off by a mean of 0.31 Å³ (3.6%), which passes the limit of 6% that was set beforehand, as do its trends."], "members": [{"member": "ZrCpF2 (X = Cp)", "ωB97M-V": 13.6}, {"member": "ZrHF2 (X = H)", "ωB97M-V": 7.59}, {"member": "ZrMeF2 (X = Me)", "ωB97M-V": 9.25}, {"member": "ZrF3 (X = F)", "ωB97M-V": 6.65}, {"member": "ZrF2Cl (X = Cl)", "ωB97M-V": 8.51}, {"member": "ZrF2(NH2) (X = NH2, amido)", "ωB97M-V": 8.65}, {"member": "ZrF2(NMe2) (X = NMe2, dimethylamido)", "ωB97M-V": 12.6}, {"member": "ZrF2(OH) (X = OH, hydroxo)", "ωB97M-V": 7.57}]}]}